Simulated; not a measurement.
{"formula": "KNi4(PO4)3", "space_group": "Pnnm", "property": "refractive index and optical absorption", "method": {"name": "r²SCAN+U by independent particles, moved to HSE06's gap, without excitons, local fields, phonons or spin–orbit coupling", "program": "dft", "known_error": "We have no test on magnets, and in our tests on 54 other crystals with direct gaps over 1.2 eV, it missed the refractive index measured below the gap by 3% on average."}, "notes": ["In a magnet one shift for all transitions is crude, and those within an ion's own shell, which colour many such crystals, are missing.", "The onsets share the error of HSE06's gap. In our tests on 44 magnetic insulators of 3d metals, HSE06 missed the measured gap, mostly an edge of absorption, by 0.7 eV on average, and was usually too wide.", "The remaining notes are on the crystal's structure and ground state.", "In our tests on oxides of divalent Mn or Ni, the gap in r²SCAN with a U was mostly too narrow, by up to 1.8 eV.", "r²SCAN+U can choose the wrong magnetic order, or give one to a crystal that really has none."], "values": {"refractive_index_at_long_wavelengths": 1.7, "electronic_permittivity": 2.91, "refractive_index_at_589_nm": 1.72, "refractive_index_at_589_nm_by_polarisation": {"along a": 1.73, "along b": 1.71, "along c": 1.73}, "birefringence_at_long_wavelengths": 0.017, "birefringence_at_589_nm": 0.019, "abbe_number": 49, "onset_of_direct_absorption_at_1_per_μm_eV": 4.97, "onset_above_band_gap_eV": 0.46, "onset_of_direct_absorption_at_10_per_μm_eV": 5.45, "direct_absorption_at_589_nm_per_μm": 0, "efficiency_of_an_ideal_solar_cell_0.5_μm_thick_by_direct_absorption_percent": 0.0}, "structure": {"cell": {"a": 9.496, "b": 16.249, "c": 6.147}, "sites": [["K", "4g", 0.2009, 0.0331, 0], ["Ni", "4g", 0.0342, 0.5923, 0], ["Ni", "4g", 0.4892, 0.6426, 0], ["Ni", "8h", 0.2485, 0.796, 0.2495], ["P", "4g", 0.0468, 0.2206, 0], ["P", "4g", 0.2946, 0.4636, 0], ["P", "4g", 0.4598, 0.1625, 0], ["O", "4g", 0.1091, 0.3109, 0], ["O", "4g", 0.1147, 0.7741, 0], ["O", "4g", 0.1348, 0.4797, 0], ["O", "4g", 0.3657, 0.546, 0], ["O", "4g", 0.3781, 0.8259, 0], ["O", "4g", 0.3877, 0.2521, 0], ["O", "8h", 0.0886, 0.6172, 0.2988], ["O", "8h", 0.1069, 0.1829, 0.2088], ["O", "8h", 0.159, 0.9097, 0.3015]], "relaxed_in": "r²SCAN+U (U = 2.4 eV on Ni)", "starting_structure": "a calculated one from the Materials Project"}, "ground_state": {"method": "r²SCAN+U", "program": "dft", "energy_above_hull_meV_per_atom": 6, "magnetic_order": "ferrimagnetic"}, "notes_on_the_results": {"notes": ["Every transition is moved up by 1.11 eV, which makes the least direct gap 4.77 eV, as in HSE06. The band gap in HSE06 is 4.51 eV, and without a phonon or the flip of a spin nothing is absorbed between the two.", "The transition across r²SCAN+U's least direct gap, at Γ, is forbidden or nearly so: its Kane energy 2|p|²/m is under 0.01 eV. The first transition at that point whose mean Kane energy is 1 eV or more lies 1.29 eV higher.", "The polarisations' onsets lie close together: their spread, from where one reaches 1 per μm to where all do, is 0.03 eV.", "Up to 12 eV, the mean ε₂, smoothed by 0.1 eV, has a peak of 1.2 at 5.7 eV."]}, "run_times": {"this_property": ["HSE06 single point with band energies (80 atoms, 6 k-points, bands at 1 k-point, spin-polarised): 2.0 min on 32 vCPUs (Intel Xeon).", "r²SCAN+U single point with independent-particle optics (80 atoms, 40 k-points, 20-point k-mesh for the optics, 638 bands, k·p interpolation between the k-points, spin-polarised): 7.7 min on 16 vCPUs (Intel Xeon).", "r²SCAN+U single point with independent-particle optics (80 atoms, 40 k-points, 1 k-point for the optics, 208 empty bands, spin-polarised): 8.1 min on 16 vCPUs (AMD EPYC).", "Together these used 5.3 vCPU-hours."]}}